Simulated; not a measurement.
{"formula": "Nb3O7F", "space_group": "Cmmm", "property": "spin–orbit splittings at the band edges", "method": {"name": "r²SCAN with spin–orbit coupling", "program": "dft", "known_error": "In our tests on 11 semiconductors with no atom heavier than tellurium, r²SCAN's split-off energies were typically 5% under the measured ones (in Carrier and Wei, arXiv:cond-mat/0403409), while its gaps are usually too narrow, and its spin splittings have had only one test against measurement (Sakano et al., arXiv:1205.3005)."}, "notes": ["The bands, and so the gap, were made self-consistent with spin–orbit coupling, with no atom moved.", "The crystal has an inversion, which with time reversal keeps every level twofold, so no band's spins are split.", "Coordinates of k are in the reciprocal axes of the conventional cell.", "The remaining notes are on the crystal's structure and ground state.", "The gap in r²SCAN is typically 20 to 30% too narrow, by our tests."], "caution": "The crystal's structure or ground state is in some doubt; see the notes after the results.", "structure": {"cell": {"a": 3.836, "b": 20.79, "c": 3.923}, "sites": [["Nb", "2a", 0, 0, 0], ["Nb", "4i", 0, 0.184, 0], ["O", "2b", 0.5, 0, 0], ["O", "4i", 0, 0.0928, 0], ["O", "4i", 0, 0.2904, 0], ["O", "4j", 0, 0.1844, 0.5], ["F", "2d", 0, 0, 0.5]], "relaxed_in": "r²SCAN", "starting_structure": "a calculated one from the Materials Project"}, "values": {"r²SCAN_gap_without_the_coupling_eV": 1.27, "r²SCAN_gap_with_the_coupling_eV": 1.27, "valence_top_at": "near k = (0.5, 0.17, 0.5)", "conduction_bottom_at": "Γ", "valence_spin_splitting_meV": 0, "valence_spin_splitting_coefficient_α_eV_Å": 0, "conduction_spin_splitting_meV": 0, "conduction_spin_splitting_coefficient_α_eV_Å": 0}, "measured": ["Measured: band gap 3.39 eV (powder, UV-Vis diffuse reflectance)."], "ground_state": {"method": "r²SCAN", "program": "dft", "energy_above_hull_meV_per_atom": 76, "magnetic_order": "none"}, "notes_on_the_results": {"notes": ["Without the coupling, neither edge is a threefold level that lies clear of the other bands, so no split-off energy is given.", "The remaining notes are on the crystal's structure and ground state.", "Another structure of this formula, one built by analogy with a form of Np₃O₇F, in space group Cm, lies 75 meV per atom below the crystal."]}, "run_times": {"this_property": ["r²SCAN+SOC single point with band energies (11 atoms, 60 k-points, with a search for the band edges over many further k-points): 7 s on 16 vCPUs (AMD EPYC)."]}}